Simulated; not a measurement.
{"property": "formation energy and charge levels of a defect in a 2D semiconductor or insulator", "host": "monolayer SnSe₂ (1T)", "formula": "SnSe2", "defect": "Sn on a site of Se beside a vacancy on a site of Se in the same plane of atoms", "symbol": "Sn_Se–v_Se", "series": ["Atoms on a site of Se, beside a vacancy on a site of Se in the same plane of atoms, in monolayer SnSe₂, with what is put in changing", "Monolayers with Sn on the site of an anion beside a vacancy on the site of an anion in the same plane of atoms, with the host changing"], "method": "Plane-wave PAW DFT in our DFT code, on a free-standing monolayer that repeats only in its plane, with no symmetry and no vibrations. r²SCAN+rVV10 made 72 rough relaxations in a cell of 36 sites at one k-point, from different sites, remade bonds, random moves and net spins, and from the lowest neutral shapes among 120 relaxations in a learned potential. The search had no starts from the learned potential PET-MAD. In 3,051 other cases its starts gave a neutral form over 0.1 eV (4% of a typical gap) below the other first starts' in 1.0%, and such a form of another defect in 2.4%. That test covered only neutral states. r²SCAN+rVV10 relaxed the lowest few at each charge in the main cell of 108 sites at Γ, and HSE06, which has no dispersion here, relaxed the lowest few of those, and each charge's shape at the next. r²SCAN+rVV10 also tried HSE06's lowest. rev-vdW-DF2 relaxed only r²SCAN+rVV10's lowest, or failing that HSE06's. Each of these three functionals has its own lattice, which is held. Forces were brought under 0.025 eV/Å. The charges from −2 to +2 were tried. The screened hybrid is a single point on HSE06's structure. It is r²SCAN with a share of exact exchange that follows the sheet's calculated screening, from 10% at short range to 100% at long range. Spin–orbit coupling is only in the values that name it, which are single points with any moment along the normal. Each listed charge's lowest state in the main cell was tested by our DFT code's search for lower electronic states. A charged cell is corrected to a lone defect by our own form of the dielectric-slab correction (after Komsa and others, Phys. Rev. X 4, 031044), with r²SCAN+rVV10's static polarisabilities and the far atoms' potentials.", "lab_check_and_known_error": "This kind missed its lab check for levels, sites and ionisation energies, and passed it for the type of doping. The levels were measured by tunnelling in Mo and W dichalcogenides on substrates, while these sheets are free, and are themselves uncertain by 0.1 to 0.35 eV. With spin–orbit shifts added, HSE06's one-electron levels missed 21 measured depths by 0.30 eV on average (14% of the gap, against a mark of 10%), mostly by being shallower, and ordered 87% of clearly different pairs rightly. Its charge transition levels missed 12 by 0.29 eV (15%), the screened hybrid's by 0.27 (14%), and both ordered only 55% rightly. HSE06 had the measured type of doping in 24 of 26 cases, and the site, shape or spin in 10 of 14, some of them measured on thicker crystals, and two hosts' ionisation energies missed by 3% on average. Before doubtful measurements were set aside those were 25 of 29, 10 of 15 and, for three hosts, 6%. No formation energy was checked against a measurement. In r²SCAN+rVV10, and mostly in Mo and W dichalcogenides, a cell about twice as large moved formation energies and levels by 0.02 eV on average (under 1% of the mean energy or gap), though a shallow carrier's can move by 0.2. In that functional VASP repeated 49 formation energies to 0.02 eV on average (0.7% of their mean size), and 99 levels to under 0.01 eV (0.3% of the gap). In 59 cases from across this kind, a search with three times the starts found an HSE06 state that was over 0.1 eV lower (4% of a typical gap) at 10 of 195 charges, by up to 0.85 eV, though at none in a Mo or W dichalcogenide.", "definitions": "A defect counts as named while its guests stay near their sites and no other atom leaves its own by most of a bond. Other defects of the same atoms, such as swaps, weren't searched in full. Charge transition levels are thermodynamic, between the lowest shapes and spins found at each charge, and include the weakly screened energy of charging a sheet in vacuum. Of the band gaps, only the screened hybrid's and G₀W₀'s have that energy too, so a level just beyond another method's edge (a negative depth) can be inside a free sheet's gap. The screened hybrid's depths can be a few tenths of an eV too large, as its gap is mostly wider than G₀W₀'s and lacks spin–orbit coupling. A substrate or a dielectric would narrow the gap, and make donors and acceptors shallower. A carrier spreads over the cell if its mean weight on the outer half of the atoms is over 60% of that on all. A charge that is only such a carrier isn't counted, and a method that doesn't hold a charge has no value for its levels. A defect that is positive at mid-gap acts as a donor, and one that is negative as an acceptor, while a neutral one may still be a deep trap. There two charges are given where a level lies within 0.1 eV, and a neutral defect's spread carrier counts as given up. The screening length is 2π times the in-plane polarisability. One-electron levels are Kohn–Sham eigenvalues above that method's valence band, aligned by the far atoms with no charge correction. They're among the ten bands on either side of the last filled one, less those that spread over the cell. Without spin or spin–orbit coupling each holds two electrons. HSE06's solid reservoirs have r²SCAN+rVV10's cells, which are scaled to its own minimum unless they hold layers, chains or molecules. In a limit that is rich in one of the host's elements, the monolayer sets the other's, and no further compound is considered. A method in which the monolayer is unstable against its elements has no such limits. Heights count from the bent sheet, and nearest atoms are in Å from the defect's middle, with z along the normal. Moments are Hirshfeld's. A small v is a vacancy.", "notes": ["Sn_Se–v_Se(-1) is counted, in r²SCAN+rVV10 and the runs that start from it, with another shape. There: One Sn lies 0.47 Å beyond the sheet's outer plane of atoms, with 2 Se at 2.71 Å and 1 Sn at 2.87 Å. A site of Se is empty, and around it Sn–Sn is 3.73, 3.75 and 3.83 Å, against 3.82 Å in the perfect sheet. A site of Se is empty, and around it Sn–Sn is 3.68, 4.03 and 4.07 Å, against 3.82 Å in the perfect sheet. The two sites are 3.81 Å apart, in one plane of atoms. Of the host's atoms, these have drawn apart: Se–Sn from 2.71 to 3.60 Å and Se–Sn from 2.71 to 3.62 Å. The sheet bends by 0.2 Å across the cell.", "The charge +3 wasn't tried, and may be stable too."], "host_values": {"lattice_constants_Å": {"HSE06": [3.823], "r²SCAN+rVV10": [3.815], "rev-vdW-DF2": [3.848]}, "bonds_in_HSE06_Å": {"Sn–Se": [2.7]}, "band_gap_eV": {"HSE06": 1.52, "screened hybrid": 2.36, "r²SCAN+rVV10": 1.1, "rev-vdW-DF2": 0.71, "r²SCAN+rVV10 with spin–orbit coupling": 1.08, "G₀W₀ from r²SCAN, on HSE06's structure": 2.19}, "valence_band_from_the_vacuum_eV": {"HSE06": -6.58, "screened hybrid": -7.05, "r²SCAN+rVV10": -6.34, "rev-vdW-DF2": -6.17, "r²SCAN+rVV10 with spin–orbit coupling": -6.29}, "static_screening_length_in_r²SCAN+rVV10_Å": 57.8, "carriers_trapped_by_the_perfect_sheet": {"about": "In the same cells and methods, the sheet with no defect was searched for a pair of holes or of electrons that traps itself, from joined atoms and broken bonds, and in HSE06 for a single carrier, from a few distortions. A positive depth means that they are lower trapped than in the band, and a negative one that the state is metastable. No barrier to trapping was calculated, and none of this was checked against a measurement.", "states": [{"carriers": "two holes", "structure_in_HSE06": "Of the host's atoms, these have drawn together: Se–Se from 3.82 to 2.39 Å. Of the host's atoms, these have drawn apart: Se–Sn from 2.70 to 3.85 Å (×2). The sheet bends by 0.2 Å across the cell.", "transition": "(+2/0)", "above_the_valence_band_eV": {"HSE06": -0.08, "screened hybrid": 0.24, "r²SCAN+rVV10": -0.44}}]}, "formation_energy_eV_per_formula_unit": {"HSE06": -1.22, "r²SCAN+rVV10": -1.11, "rev-vdW-DF2": -0.81}}, "formation_energy_when_neutral_eV": {"caution": "Some of these results are doubtful; see the notes after them.", "from α-Sn and solid Se (P3_121)": {"HSE06": 2.13, "r²SCAN+rVV10": 2.42, "rev-vdW-DF2": 1.13}, "Sn-rich": {"HSE06": 0.91, "r²SCAN+rVV10": 1.31, "rev-vdW-DF2": 0.32}, "Se-rich": {"HSE06": 3.35, "r²SCAN+rVV10": 3.53, "rev-vdW-DF2": 1.94}, "notes_on_the_results": {"caution": ["The defect overlaps its images, so this value depends on the cell's size. In r²SCAN+rVV10 it moves by +0.21 eV from Γ to the zone's boundary. In rev-vdW-DF2 a carrier spreads over the cell, unlike in HSE06."]}}, "energy_to_part_it_into_its_two_neutral_defects_eV": {"HSE06": 0.49, "r²SCAN+rVV10": 0.53, "rev-vdW-DF2": 0.42}, "charge_with_the_Fermi_level_at_mid_gap": {"HSE06": "+1", "screened hybrid": "+1", "r²SCAN+rVV10": "+1", "rev-vdW-DF2": "+1"}, "charges_stable_within_the_gap": {"HSE06": [2, 1, 0], "screened hybrid": [2, 1, 0, -1]}, "charge_transition_levels": [{"transition": "(+2/+1)", "caution": "Some of these results are doubtful; see the notes after them.", "from_the_vacuum_eV": {"HSE06": -5.94, "screened hybrid": -6.03, "r²SCAN+rVV10": -6.08, "rev-vdW-DF2": -6.29, "r²SCAN+rVV10 with spin–orbit coupling": -6.07}, "above_the_valence_band_eV": {"HSE06": 0.64, "screened hybrid": 1.01, "r²SCAN+rVV10": 0.26, "rev-vdW-DF2": -0.11, "r²SCAN+rVV10 with spin–orbit coupling": 0.23}, "below_the_conduction_band_eV": {"HSE06": 0.89, "screened hybrid": 1.35, "r²SCAN+rVV10": 0.85, "rev-vdW-DF2": 0.83, "r²SCAN+rVV10 with spin–orbit coupling": 0.85}, "notes_on_the_results": {"caution": ["The defect overlaps its images, so this value depends on the cell's size. In r²SCAN+rVV10 it moves by +0.20 eV from Γ to the zone's boundary. In r²SCAN+rVV10, rev-vdW-DF2 and r²SCAN+rVV10 with spin–orbit coupling a carrier spreads over the cell, unlike in HSE06. At the charge +2 the same atoms were 0.4 eV lower as another defect, in r²SCAN+rVV10's rough search, though against the neutral state the counted one then gained most of that in the main cell."]}}, {"transition": "(+1/0)", "caution": "Some of these results are doubtful; see the notes after them.", "from_the_vacuum_eV": {"HSE06": -5.68, "screened hybrid": -5.69, "r²SCAN+rVV10": -5.66, "rev-vdW-DF2": -5.83, "r²SCAN+rVV10 with spin–orbit coupling": -5.65}, "above_the_valence_band_eV": {"HSE06": 0.9, "screened hybrid": 1.36, "r²SCAN+rVV10": 0.67, "rev-vdW-DF2": 0.35, "r²SCAN+rVV10 with spin–orbit coupling": 0.64}, "below_the_conduction_band_eV": {"HSE06": 0.62, "screened hybrid": 1.0, "r²SCAN+rVV10": 0.43, "rev-vdW-DF2": 0.37, "r²SCAN+rVV10 with spin–orbit coupling": 0.44}, "notes_on_the_results": {"caution": ["In r²SCAN+rVV10, rev-vdW-DF2 and r²SCAN+rVV10 with spin–orbit coupling a carrier spreads over the cell, unlike in HSE06."]}}, {"transition": "(0/-1)", "caution": "Some of these results are doubtful; see the notes after them.", "from_the_vacuum_eV": {"HSE06": -4.85, "screened hybrid": -4.95, "r²SCAN+rVV10": -4.92, "r²SCAN+rVV10 with spin–orbit coupling": -4.91}, "above_the_valence_band_eV": {"HSE06": 1.73, "screened hybrid": 2.09, "r²SCAN+rVV10": 1.42, "r²SCAN+rVV10 with spin–orbit coupling": 1.39}, "below_the_conduction_band_eV": {"HSE06": -0.21, "screened hybrid": 0.27, "r²SCAN+rVV10": -0.32, "r²SCAN+rVV10 with spin–orbit coupling": -0.31}, "notes_on_the_results": {"caution": ["At the charge -1, r²SCAN+rVV10 has another shape or spin than HSE06, and rev-vdW-DF2 starts from that."]}}, {"transition": "(-1/-2)", "caution": "Some of these results are doubtful; see the notes after them.", "from_the_vacuum_eV": {"HSE06": -4.54, "screened hybrid": -4.54, "r²SCAN+rVV10": -4.53, "r²SCAN+rVV10 with spin–orbit coupling": -4.52}, "above_the_valence_band_eV": {"HSE06": 2.04, "screened hybrid": 2.5, "r²SCAN+rVV10": 1.81, "r²SCAN+rVV10 with spin–orbit coupling": 1.78}, "below_the_conduction_band_eV": {"HSE06": -0.52, "screened hybrid": -0.14, "r²SCAN+rVV10": -0.71, "r²SCAN+rVV10 with spin–orbit coupling": -0.7}, "notes_on_the_results": {"caution": ["At the charge -1, r²SCAN+rVV10 has another shape or spin than HSE06, and rev-vdW-DF2 starts from that."]}}], "agreement_of_the_methods": "HSE06, r²SCAN+rVV10 and rev-vdW-DF2 agree on the sign of the formation energy from the elements, and span 1.29 eV, or 53% of the largest. HSE06, screened hybrid, r²SCAN+rVV10 and rev-vdW-DF2 agree on its charge at mid-gap. From the vacuum, the 4 functionals' (+2/+1) levels span 0.35 eV, or 23% of HSE06's gap. From the vacuum, the 4 functionals' (+1/0) levels span 0.17 eV, or 11% of HSE06's gap. From the vacuum, the 3 functionals' (0/-1) levels span 0.10 eV, or 7% of HSE06's gap. From the vacuum, the 3 functionals' (-1/-2) levels span 0.01 eV, or 1% of HSE06's gap.", "states": [{"charge": 2, "method": "HSE06", "net_spin_μB": 0, "structure": "One Sn lies 0.67 Å beyond the sheet's outer plane of atoms, with 2 Se at 2.72 and 2.74 Å and 1 Sn at 2.87 Å. A site of Se is empty, and around it Sn–Sn is 3.81, 3.95 and 4.17 Å, against 3.82 Å in the perfect sheet. A site of Se is empty, and around it Sn–Sn is 4.08 (×2) and 4.29 Å, against 3.82 Å in the perfect sheet. The two sites are 3.82 Å apart, in one plane of atoms. Of the host's atoms, these have drawn apart: Se–Sn from 2.70 to 3.28 Å, Se–Sn from 2.70 to 3.43 Å and Se–Sn from 2.70 to 3.54 Å. The sheet bends by 0.3 Å across the cell.", "Bader_charges_e": ["Sn +0.72"], "one_electron_levels_in_the_gap_eV": {"HSE06": ["0.03: filled, 78% on Se, 22% on Sn"], "r²SCAN+rVV10 with spin–orbit coupling": []}, "charge_correction_eV": 2.26, "nearest_atoms": ["Sn 1.65 -0.48 2.08", "Sn -1.74 -0.25 0.47", "Se 1.94 2.17 1.53", "Se 4.15 -1.51 1.66", "Sn 1.86 -0.36 -0.78", "Sn -3.94 3.12 -0.25", "Sn 0.13 -3.88 -0.37", "Sn 0.35 3.11 -0.49", "Se -1.70 -2.31 -1.32", "Se -3.57 0.74 -1.30", "Se 1.93 -4.57 1.40", "Se 0.11 5.09 1.33", "Se -3.66 5.12 1.44", "Se -1.67 -4.73 1.51", "Se -5.56 1.99 1.58", "Se -1.84 4.07 -1.68", "Se -3.80 -1.50 1.81", "Se 0.05 1.00 -1.98", "Se 2.09 -2.70 -1.88"], "next_states_found": [{"higher_by_eV": {"HSE06": 0.49}, "net_spin_μB": 0, "structure": "One Sn lies 0.61 Å outwards and 1.29 Å sideways from a site of Se, with 1 Se at 2.72 Å and 2 Sn at 2.90 and 3.16 Å. From it, that site's other neighbours are 1 Sn at 4.31 Å. A site of Se is empty, and around it Sn–Sn is 3.90, 4.23 and 4.28 Å, against 3.82 Å in the perfect sheet. The two sites are 3.82 Å apart, in one plane of atoms. Of the host's atoms, these have drawn apart: Se–Sn from 2.70 to 3.53 Å and Se–Sn from 2.70 to 3.63 Å. The sheet bends by 0.5 Å across the cell."}]}, {"charge": 1, "method": "HSE06", "net_spin_μB": 1, "structure": "One Sn lies 0.56 Å beyond the sheet's outer plane of atoms, with 2 Se at 2.73 Å and 1 Sn at 2.87 Å. A site of Se is empty, and around it Sn–Sn is 3.85 (×2) and 3.97 Å, against 3.82 Å in the perfect sheet. A site of Se is empty, and around it Sn–Sn is 4.08 (×2) and 4.31 Å, against 3.82 Å in the perfect sheet. The two sites are 3.82 Å apart, in one plane of atoms. Of the host's atoms, these have drawn apart: Se–Sn from 2.70 to 3.30 Å, Se–Sn from 2.70 to 3.47 Å and Se–Sn from 2.70 to 3.57 Å. The sheet bends by 0.3 Å across the cell.", "largest_moments_μB": ["Sn 0.22", "Se 0.17", "Se 0.15", "Se 0.10", "Se 0.08"], "Bader_charges_e": ["Sn +0.68"], "one_electron_levels_in_the_gap_eV": {"HSE06": ["0.07: up, filled, 73% on Se, 27% on Sn", "0.94: up, filled, 67% on Se, 33% on Sn", "0.03: down, filled, 68% on Se, 32% on Sn", "0.08: down, filled, 73% on Se, 27% on Sn"], "r²SCAN+rVV10 with spin–orbit coupling": []}, "charge_correction_eV": 0.59, "nearest_atoms": ["Sn 1.61 -0.50 1.94", "Sn -1.74 -0.26 0.33", "Se 4.13 -1.50 1.64", "Se 1.90 2.17 1.45", "Sn 0.16 -3.71 -0.12", "Sn 1.90 -0.37 -0.90", "Sn -3.93 3.12 -0.31", "Sn 0.36 3.10 -0.60", "Se -3.59 0.78 -1.38", "Se -1.82 -2.31 -1.39", "Se 0.13 5.08 1.26", "Se -3.63 5.11 1.38", "Se -5.56 2.00 1.54", "Se -1.74 -4.73 1.63", "Se 2.13 -4.72 1.53", "Se -3.79 -1.45 1.78", "Se -1.82 4.08 -1.75"], "next_states_found": [{"higher_by_eV": {"HSE06": 0.03}, "net_spin_μB": 1, "structure": "One Sn lies 0.64 Å beyond the sheet's outer plane of atoms, with 2 Se at 2.71 and 2.73 Å and 1 Sn at 2.87 Å. A site of Se is empty, and around it Sn–Sn is 3.83, 3.94 and 4.15 Å, against 3.82 Å in the perfect sheet. A site of Se is empty, and around it Sn–Sn is 4.08 (×2) and 4.29 Å, against 3.82 Å in the perfect sheet. The two sites are 3.83 Å apart, in one plane of atoms. Of the host's atoms, these have drawn apart: Se–Sn from 2.70 to 3.30 Å, Se–Sn from 2.70 to 3.44 Å and Se–Sn from 2.70 to 3.54 Å. The sheet bends by 0.3 Å across the cell."}, {"higher_by_eV": {"HSE06": 0.49}, "net_spin_μB": 1, "structure": "One Sn lies 0.61 Å outwards and 1.27 Å sideways from a site of Se, with 1 Se at 2.70 Å and 2 Sn at 2.89 and 3.16 Å. From it, that site's other neighbours are 1 Sn at 4.32 Å. A site of Se is empty, and around it Sn–Sn is 3.93, 4.20 and 4.27 Å, against 3.82 Å in the perfect sheet. The two sites are 3.82 Å apart, in one plane of atoms. Of the host's atoms, these have drawn apart: Se–Sn from 2.70 to 3.35 Å and Se–Sn from 2.70 to 3.52 Å. The sheet bends by 0.5 Å across the cell."}]}, {"charge": 0, "method": "HSE06", "net_spin_μB": 0, "structure": "One Sn lies 0.48 Å beyond the sheet's outer plane of atoms, with 2 Se at 2.74 and 2.77 Å and 1 Sn at 2.86 Å. A site of Se is empty, and around it Sn–Sn is 3.77 (×2) and 3.87 Å, against 3.82 Å in the perfect sheet. A site of Se is empty, and around it Sn–Sn is 4.08, 4.10 and 4.31 Å, against 3.82 Å in the perfect sheet. The two sites are 3.82 Å apart, in one plane of atoms. Of the host's atoms, these have drawn apart: Se–Sn from 2.70 to 3.31 Å, Se–Sn from 2.70 to 3.51 Å and Se–Sn from 2.70 to 3.58 Å. The sheet bends by 0.4 Å across the cell.", "Bader_charges_e": ["Sn +0.65"], "one_electron_levels_in_the_gap_eV": {"HSE06": ["0.06: filled, 82% on Se, 18% on Sn", "0.10: filled, 72% on Se, 28% on Sn", "0.15: filled, 73% on Se, 27% on Sn", "0.75: filled, 69% on Se, 31% on Sn"], "r²SCAN+rVV10 with spin–orbit coupling": ["0.10 (×2): filled", "0.69 (×2): filled"]}, "nearest_atoms": ["Sn 1.57 -0.52 1.86", "Sn 0.21 -3.52 0.25", "Sn -1.73 -0.29 0.25", "Se 4.13 -1.50 1.64", "Se 1.89 2.19 1.39", "Sn 1.94 -0.40 -0.98", "Sn -3.92 3.12 -0.36", "Sn 0.38 3.08 -0.66", "Se -3.60 0.79 -1.42", "Se -3.61 5.10 1.33", "Se 0.14 5.09 1.19", "Se -1.89 -2.35 -1.40", "Se -5.55 2.01 1.51", "Se -3.78 -1.39 1.78", "Se -1.84 -4.74 1.80", "Se -1.79 4.08 -1.82", "Se 2.34 -4.82 1.69"], "next_states_found": [{"higher_by_eV": {"HSE06": 0.1}, "net_spin_μB": 0, "structure": "One Sn lies 0.56 Å beyond the sheet's outer plane of atoms, with 2 Se at 2.71 and 2.75 Å and 1 Sn at 2.86 Å. A site of Se is empty, and around it Sn–Sn is 3.84, 3.97 and 4.23 Å, against 3.82 Å in the perfect sheet. A site of Se is empty, and around it Sn–Sn is 3.60, 4.04 and 4.09 Å, against 3.82 Å in the perfect sheet. The two sites are 3.82 Å apart, in one plane of atoms. Of the host's atoms, these have drawn apart: Se–Sn from 2.70 to 3.29 Å, Se–Sn from 2.70 to 3.44 Å and Se–Sn from 2.70 to 3.59 Å. The sheet bends by 0.4 Å across the cell."}, {"higher_by_eV": {"HSE06": 0.34}, "net_spin_μB": 2, "structure": "One Sn lies 0.80 Å beyond the sheet's outer plane of atoms, with 2 Se at 2.70 and 2.73 Å and 1 Sn at 2.86 Å. A site of Se is empty, and around it Sn–Sn is 3.69, 3.93 and 4.14 Å, against 3.82 Å in the perfect sheet. A site of Se is empty, and around it Sn–Sn is 4.16 (×2) and 4.33 Å, against 3.82 Å in the perfect sheet. The two sites are 3.83 Å apart, in one plane of atoms. Of the host's atoms, these have drawn apart: Se–Sn from 2.70 to 3.48 Å and Se–Sn from 2.70 to 3.52 Å. The sheet bends by 0.5 Å across the cell."}]}, {"charge": -1, "method": "HSE06", "net_spin_μB": 1, "structure": "One Sn lies 0.50 Å beyond the sheet's outer plane of atoms, with 2 Se at 2.65 and 2.72 Å and 1 Sn at 2.88 Å. A site of Se is empty, and around it Sn–Sn is 3.51, 3.86 and 3.89 Å, against 3.82 Å in the perfect sheet. A site of Se is empty, and around it Sn–Sn is 3.50, 4.03 and 4.09 Å, against 3.82 Å in the perfect sheet. The two sites are 3.83 Å apart, in one plane of atoms. Of the host's atoms, these have drawn apart: Se–Sn from 2.70 to 3.17 Å, Se–Sn from 2.70 to 3.28 Å, Se–Sn from 2.70 to 3.69 Å and Se–Sn from 2.70 to 3.82 Å. The sheet bends by 0.3 Å across the cell.", "largest_moments_μB": ["Sn 0.24", "Se 0.18", "Se 0.14", "Se 0.13", "Se 0.10"], "Bader_charges_e": ["Sn +0.65"], "one_electron_levels_in_the_gap_eV": {"HSE06": ["0.08: up, filled, 81% on Se, 19% on Sn", "0.12: up, filled, 76% on Se, 24% on Sn", "0.44: up, filled, 67% on Se, 33% on Sn", "0.70: up, filled, 69% on Se, 31% on Sn", "0.95: up, filled, 68% on Se, 32% on Sn", "0.10: down, filled, 86% on Se, 14% on Sn", "0.14: down, filled, 73% on Se, 27% on Sn", "0.45: down, filled, 67% on Se, 33% on Sn", "0.71: down, filled, 69% on Se, 31% on Sn"], "r²SCAN+rVV10 with spin–orbit coupling": ["0.01: filled", "0.21 (×2): filled", "0.72 (×2): filled", "0.84: filled"]}, "charge_correction_eV": 0.54, "nearest_atoms": ["Sn 1.64 -0.52 1.91", "Sn 0.07 2.91 0.16", "Se 2.28 2.05 2.04", "Se 4.16 -1.54 1.69", "Sn -1.55 -0.16 -0.29", "Sn 1.89 -0.31 -0.95", "Sn 0.13 -3.67 -0.26", "Sn -3.90 3.18 -0.50", "Se -5.47 2.01 1.36", "Se -3.73 5.12 1.39", "Se -1.76 -4.69 1.51", "Se 2.08 -4.70 1.49", "Se 0.05 5.32 1.64", "Se -3.79 -1.43 1.55", "Se -3.66 0.84 -1.69", "Se -1.82 4.20 -1.69", "Se -1.86 -2.47 -1.71"], "next_states_found": [{"higher_by_eV": {"HSE06": 0.02}, "net_spin_μB": 1, "structure": "One Sn lies 0.49 Å beyond the sheet's outer plane of atoms, with 2 Se at 2.70 and 2.73 Å and 1 Sn at 2.87 Å. A site of Se is empty, and around it Sn–Sn is 3.75 (×2) and 3.76 Å, against 3.82 Å in the perfect sheet. A site of Se is empty, and around it Sn–Sn is 3.72 and 4.11 (×2) Å, against 3.82 Å in the perfect sheet. The two sites are 3.82 Å apart, in one plane of atoms. Of the host's atoms, these have drawn apart: Se–Sn from 2.70 to 3.63 Å (×2). The sheet bends by 0.3 Å across the cell."}]}, {"charge": -2, "method": "HSE06", "net_spin_μB": 0, "structure": "One Sn lies 0.47 Å beyond the sheet's outer plane of atoms, with 2 Se at 2.66 and 2.73 Å and 1 Sn at 2.88 Å. A site of Se is empty, and around it Sn–Sn is 3.55, 3.66 and 3.74 Å, against 3.82 Å in the perfect sheet. A site of Se is empty, and around it Sn–Sn is 3.54, 4.01 and 4.15 Å, against 3.82 Å in the perfect sheet. The two sites are 3.82 Å apart, in one plane of atoms. Of the host's atoms, these have drawn apart: Se–Sn from 2.70 to 3.16 Å, Se–Sn from 2.70 to 3.22 Å, Se–Sn from 2.70 to 3.69 Å and Se–Sn from 2.70 to 3.85 Å. The sheet bends by 0.2 Å across the cell.", "Bader_charges_e": ["Sn +0.63"], "one_electron_levels_in_the_gap_eV": {"HSE06": ["0.10: filled, 87% on Se, 13% on Sn", "0.13: filled, 89% on Se, 11% on Sn", "0.19: filled, 70% on Se, 30% on Sn", "0.52: filled, 67% on Se, 33% on Sn", "0.74: filled, 69% on Se, 31% on Sn", "0.81: filled, 70% on Se, 30% on Sn"], "r²SCAN+rVV10 with spin–orbit coupling": ["0.03 (×2): filled", "0.08 (×2): filled", "0.12 (×2): filled", "0.42 (×2): filled", "0.69 (×2): filled", "0.76 (×2): filled"]}, "charge_correction_eV": 2.19, "nearest_atoms": ["Sn 1.64 -0.52 1.87", "Sn 0.06 2.87 0.05", "Sn 0.13 -3.47 0.03", "Se 2.25 2.07 1.99", "Se 4.16 -1.54 1.70", "Sn -1.56 -0.25 -0.36", "Sn 1.93 -0.36 -0.99", "Sn -3.89 3.17 -0.55", "Se -5.49 2.01 1.33", "Se -3.71 5.10 1.34", "Se 0.05 5.30 1.57", "Se -1.89 -4.71 1.63", "Se -3.80 -1.41 1.55", "Se -3.68 0.84 -1.72", "Se 2.24 -4.77 1.63", "Se -1.83 4.21 -1.77", "Se -1.97 -2.50 -1.76"]}], "run_times": ["r²SCAN+rVV10 single point in our DFT code (36 atoms): 18 s on 4 vCPUs (AMD EPYC).", "r²SCAN+rVV10 rough relaxations of the search, up to eight in turn, in our DFT code, 15 runs (35 atoms): 75 to 918 s each on 4 vCPUs (AMD EPYC 9755).", "relaxations with a learned potential, and not DFT (35 atoms): 3 s on one shared H100.", "r²SCAN+rVV10 single point in our DFT code, 7 runs (107 to 108 atoms): 45 to 215 s each on 16 vCPUs (AMD EPYC, AMD EPYC 9755).", "r²SCAN+rVV10 relaxation in our DFT code, 13 runs (107 atoms): 203 to 1,290 s each on 16 vCPUs (AMD EPYC 9755, Intel Xeon 6975P-C).", "HSE06 single point in our DFT code (108 atoms): 14 s on one H200.", "HSE06 relaxation in our DFT code, 22 runs (107 atoms): 14 to 35 s each on one H100.", "HSE06 search for a lower electronic state in our DFT code, 7 runs (107 atoms): 34 to 44 s each on one H100.", "r²SCAN+rVV10 search for a lower electronic state in our DFT code, 5 runs (107 atoms): 214 to 483 s each on 16 vCPUs (AMD EPYC 9755, Intel Xeon 6975P-C).", "screened hybrid single point in our DFT code (108 atoms): 36 s on one H200.", "screened hybrid single point with a search for a lower electronic state in our DFT code, 5 runs (107 atoms): 49 to 110 s each on one H100.", "rev-vdW-DF2 single point in our DFT code (108 atoms): 47 s on 16 vCPUs (AMD EPYC).", "rev-vdW-DF2 relaxation with a search for a lower electronic state in our DFT code, 5 runs (107 atoms): 159 to 877 s each on 16 vCPUs (AMD EPYC 9755).", "r²SCAN+rVV10 spin–orbit single point in our DFT code (108 atoms): 14 s on one H200.", "r²SCAN+rVV10 spin–orbit single point with a search for a lower electronic state in our DFT code, 5 runs (107 atoms): 14 to 35 s each on one H100."]}